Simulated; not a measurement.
{"formula": "Hf10NiSnSb4", "space_group": "I422", "property": "Mössbauer parameters", "of": {"nucleus": "121Sb"}, "method": {"name": "r²SCAN", "program": "dft", "known_error": "In our tests its isomer shifts missed 16 measured ones by 0.5 mm/s on average, and its quadrupole couplings missed 83 measured ones of various elements, three of them Sb's, by 10% in the median."}, "notes": ["The parameters are for atoms at rest. Velocities are for the γ ray of 37.13 keV. The coupling is eQVzz, for the ground level's tabulated quadrupole moment Q of −543 mb (Stone, IAEA, INDC(NDS)-0833, 2021).", "The isomer shift is against InSb, from the density at the nucleus by a straight line that is fitted to the measured shifts of 16 sites. In our tests that line put InSb itself at +0.47 mm/s, and not at zero. How well it ranks similar crystals hasn't been tested.", "Spin–orbit coupling is left out, which can move the gradients at and beside Hf, Sn and Sb. In our tests it moved some heavy elements' by next to nothing, and Bi's in Bi₂Se₃ by over half."], "structure": {"cell": {"a": 10.959, "c": 5.539}, "sites": [["Hf", "4c", 0, 0.5, 0], ["Hf", "16k", 0.0757, 0.2168, 0.2413], ["Ni", "2a", 0, 0, 0], ["Sn", "2b", 0, 0, 0.5], ["Sb", "8j", 0.1642, 0.6642, 0.25]], "relaxed_in": "r²SCAN", "starting_structure": "a calculated one, made by putting other elements into a structure from the Materials Project or the Crystallography Open Database and relaxing it with the learned potential PET-OMat"}, "values": {"sites": {"Sb": {"isomer_shift_mm_per_s": 2.47, "quadrupole_coupling_mm_per_s": -6.04, "Vzz_1e21_V_per_m2": 13.8, "asymmetry": 0.71, "Vzz_axis": "at 62° to its shortest bond (to Hf)"}}}, "ground_state": {"method": "r²SCAN", "program": "dft", "energy_above_hull_meV_per_atom": 24, "magnetic_order": "none"}, "notes_on_the_results": {"notes": ["By Löwdin's projections, Sb's valence shell holds 1.41 s and 3.64 p electrons, of which the p orbital along the axis of Vzz holds 1.17 electrons, and the two across it 1.24 each on average. These counts move charge from anions to cations, so they compare only between sites with like neighbours, and to about 0.03 electron. In our tests an imbalance of under 0.2 electron followed the gradient poorly. In a few test crystals an s electron was worth about −19 mm/s of shift, and a p electron +1."]}, "run_times": {"this_property": ["r²SCAN single point with electric field gradients, 2 runs (16 atoms): 44 s (320 k-points) and 1.7 min (648 k-points) on 16 vCPUs (Intel Xeon).", "r²SCAN single point (16 atoms, 320 k-points): 2.2 min on 16 vCPUs (Intel Xeon).", "Together these used 75 vCPU-minutes."]}}